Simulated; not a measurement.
{"film": "amorphous In–Ga–Zn oxide (In:Ga:Zn = 1:1:2)", "defect": "an oxygen vacancy", "method": "Plane-wave PAW DFT in VASP 6.6.1, with the potentials In_d, Ga_d_GW, Zn, O and H, at 450 eV, in a periodic amorphous cell of about 72 metal atoms, made self-consistent at the one k-point (¼, ¼, ¼). Each run begins with a rough one in PBEsol, which in a charged cell gives a BRMIX warning, as it starts from neutral atoms. Every run is a single point at a structure that r²SCAN relaxed in our DFT code, in a cell that a learned potential had quenched. A defect's structure is a minimum from a search about one site. It needn't be the lowest there, nor its charge the stable one. The cell has one defect for about 100 O, and a uniform background cancels any charge. Its O are matched to the perfect film's by the least movement, which also names any vacant site, and a distance from the defect is from the nearest of that site and its H. r²SCAN and LAK are meta-GGAs, and HSE06 is a screened hybrid. A shift is a core electron's binding energy, as XPS sees it, less its element's mean in the perfect cell. An initial-state shift has no hole, and is that of the depth of r²SCAN's 1s level, for the metals too. A shift with the hole comes from the cost in total energy of taking an electron from one atom's O 1s, In 3d, Ga 2p or Zn 2p shell and out of the cell, while the valence electrons relax, without spin, and the atoms and the other core electrons are held. That cost less the 1s level's depth is set against its mean over eight O, or two atoms of that metal, drawn at random from the perfect cell, and the difference is added to the initial-state shift. A defect's cell is aligned with the perfect one on the levels of the half of the atoms that lie furthest from the defect. The atoms described are any hydroxyl's O, the nearest metal to any H on metal and, where electrons are trapped, the nearby metal or pair of metals whose spheres gain most s electrons in r²SCAN. Beside an H, those must also match the metals that hold the electrons in our DFT code. If that leaves no O or no metal, the most changed one is added, which is that within 4 Å whose 1s level the defect moves most, up or down. In, Ga and Zn count as bonded to O within 2.65, 2.35 and 2.5 Å, and to H within 2.45, 2.2 and 2.25, and H to O within 1.3.", "film's_making": "The film is modelled by 8 cubic, periodic and stoichiometric cells of 162 atoms, with no surface and no hydrogen of their own. A learned potential cooled each from a melt, at 30 K/ps from 1,900 to 700 K, at no pressure. Most compositions were cooled more slowly, but those like this one then tend to crystallise. r²SCAN relaxed the cells to zero pressure, though a cube keeps a shear stress of about 1 GPa, and aged them: it put a vacancy (neutral, and +2) or a proton at each O, or a hydride beside each metal atom, relaxed, undid that and relaxed again, and kept any form that was over 0.04 eV lower with no O–O or metal–metal bond. A wider search can still find lower ones. A sputtered or ALD film isn't made so, and its structure may differ.", "known_errors": "An initial-state shift can have the wrong sign beside a defect: in our first 450 or so defects, r²SCAN's hole added 0.4 to 1.0 eV at a hydroxyl, and took 0.3 to 1.0 eV from a metal with trapped electrons, 0.2 ± 0.1 from a hydride's metal and 0.1 ± 0.2 from an O beside a vacancy. Beside a charged defect that was alone, with no free carriers, the shifts would be roughly 0.2 eV higher for each positive charge and lower for each negative one, which can be 100% of them, and that isn't added. The few drawn atoms leave the zero of the shifts with a hole unsure by about 0.04 eV, or 8% of a shift of 0.5 eV. In five defects' cells, a cutoff of 600 eV or four k-points moved r²SCAN's shifts by at most 0.01 eV, or 2% of their mean size. Between gases, such shifts were within about 5% of those of PySCF with all electrons, though each metal had only two or three gases. No larger cell was tried, and no second code has repeated a film.", "lab_check": "Against hydroxyls' measured O 1s shifts in eight crystalline hydroxides and oxyhydroxides, r²SCAN's were 14% (0.16 eV) off on average, mostly too small, which passes our bar of 25%. LAK's and HSE06's were 12% off. In amorphous InGaZnO₄, ZnGa₂O₄ and ZnAl₂O₄, seven separations of O 1s from a metal's line, less the same in that metal's own oxide, were 92% (0.23 eV) off in r²SCAN, which misses that bar, though the sources themselves scatter by 0.1 to 0.3 eV. The shifts of metal–metal bonds in GaSe and InSe had the right sign and were 33% too small, but are too few for a test. No shift at a vacancy or a hydride was checked.", "series": "XPS shifts: oxygen vacancies in amorphous In–Ga–Zn oxide (In:Ga:Zn = 1:1:2)", "cell": {"name": "cell 8, site 121, from a later search", "atoms_with_no_defect": "In18 Ga18 Zn36 O90", "side_Å": 12.73, "film's_density_g/cm³": 5.67}, "charge": "+2", "metals_about_the_vacant_site_in_the_perfect_film": "In2Zn2", "atoms_within_4_Å_of_the_defect_or_described_below,_by_their_numbers_in_this_cell,_xyz_in_Å": "the vacant site: 0.00 0.00 0.00; Zn 54: 1.30 -1.59 0.98; O 82: -2.05 0.99 -0.16; In 2: -0.32 -1.12 -2.00; In 4: -1.96 -0.68 1.13; O 98: 1.42 -0.05 -2.03; O 150: -1.89 -1.90 -0.72; O 141: -0.41 -2.15 1.75; O 115: 0.84 -2.67 -0.60; Zn 37: 0.29 2.71 -1.12; O 149: -1.59 0.91 2.50; O 158: 2.82 -0.51 1.21; Zn 59: -1.72 2.44 1.10; O 140: 2.08 2.47 -0.23; O 136: -0.27 2.14 -2.85; O 97: -0.26 3.61 0.51; O 135: -2.02 -0.45 -3.04; In 16: 3.59 1.04 -0.20; Zn 55: -0.03 1.51 3.48; In 12: -0.98 -3.69 0.11; O 96: 1.12 -0.75 3.75", "about_this_form": ["A wider search in r²SCAN has since found a lower form at this site and charge.", "The film doesn't go back once this defect is undone, so its changes include a lasting rearrangement."], "atoms": [{"line": "O 1s of atom 158", "is": "the most changed O within 4 Å", "neighbours_(and_how_many_O_each_metal_has)": "Zn at 1.87 Å (3 O), Zn at 2.06 Å (4 O), In at 2.23 Å (5 O), In at 2.30 Å (5 O)", "from_the_defect_Å": 3.11, "in_the_perfect_film": "Zn at 1.87 Å (4 O), Zn at 1.90 Å (4 O), In at 2.09 Å (5 O)", "moved_from_there_Å": 0.46, "initial-state_shift_in_r²SCAN_eV": 0.52, "of_which_the_change_from_the_perfect_film_eV": 1.01, "shift_with_the_hole_eV": {"r²SCAN": 0.42, "LAK": 0.45, "HSE06": 0.42}}, {"line": "Zn 2p of atom 54", "is": "the most changed metal within 4 Å", "neighbours": "O at 1.87, 1.96 and 1.98 Å; nearest metal In at 3.19 Å", "from_the_defect_Å": 2.28, "in_the_perfect_film": "O at 1.87, 1.99, 2.03 and 2.07 Å; nearest metal In at 3.03 Å", "moved_from_there_Å": 0.31, "initial-state_shift_in_r²SCAN_eV": 1.25, "of_which_the_change_from_the_perfect_film_eV": 1.42, "shift_with_the_hole_eV": {"r²SCAN": 1.03, "LAK": 1.02, "HSE06": 1.08}}], "other_atoms_within_4_Å": {"columns": "the atom (and its neighbours), its distance from the defect in Å, its initial-state shift in r²SCAN, and the change in that from the perfect film, in eV", "rows": ["O 82 (InZn2) 2.28 -0.13 0.77", "In 2 (5 O, was 6 O) 2.31 0.37 0.68", "In 4 (5 O, was 6 O) 2.36 0.14 0.72", "O 98 (InZn2) 2.48 -0.16 0.39", "O 150 (In3Zn) 2.77 0.35 0.70", "O 141 (In3Zn) 2.81 0.43 0.56", "O 115 (In2GaZn) 2.86 0.45 0.46", "Zn 37 (4 O) 2.95 0.34 0.36", "O 149 (InZn3) 3.10 0.10 0.24", "Zn 59 (4 O) 3.18 -0.07 0.27", "O 140 (In2Zn2) 3.24 0.01 0.01", "O 136 (InGaZn2) 3.57 0.03 -0.03", "O 97 (InZn2, was In2Zn2) 3.66 -0.21 -0.24", "O 135 (In2Zn) 3.68 -0.34 0.25", "In 16 (5 O) 3.74 -0.11 -0.01", "Zn 55 (4 O) 3.79 0.15 0.28", "In 12 (6 O) 3.81 0.06 0.23", "O 96 (In2Ga, was InGaZn) 3.98 -0.35 -0.08"]}, "initial-state_shifts_in_r²SCAN_of_the_cell's_89_O": {"mean_change_from_the_perfect_film_of_the_12_within_4_Å_eV": 0.34, "greatest_eV": {"here": 0.93, "at_the_same_sites_in_the_perfect_film": 0.78}, "number_over_+0.8_eV": {"here": 2, "at_the_same_sites_in_the_perfect_film": 0}}, "rough_addition_to_the_shifts_beside_the_defect_if_it_were_alone,_with_no_background_or_free_carriers,_as_a_point_charge_in_the_film's_calculated_static_permittivity_eV": 0.46, "mean_seconds_for_one_hole_on_16_vCPUs,_with_the_last_two_starting_from_r²SCAN's_orbitals": {"the start in PBEsol": 276, "r²SCAN": 414, "LAK": 504, "HSE06": 2448}, "run_times": ["r²SCAN ground state, with core levels and field gradients, in VASP, 2 runs (161 to 162 atoms): 640 to 724 s each on 16 vCPUs (AMD EPYC, Intel Xeon).", "single points with a core hole in r²SCAN, then LAK, then HSE06, in VASP, 2 runs (161 atoms): 3,614 to 3,674 s each on 16 vCPUs (AMD EPYC, Intel Xeon).", "LAK ground state, with core levels and field gradients, in VASP (161 atoms): 1,106 s on 16 vCPUs (AMD EPYC).", "HSE06 ground state, with core levels and field gradients, in VASP (161 atoms): 2,789 s on 16 vCPUs (Intel Xeon)."]}